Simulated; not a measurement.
{"formula": "NbNi2Ir", "space_group": "Cmcm", "property": "orbital make-up of the electronic states", "method": {"name": "r²SCAN, with Löwdin's projections of the states", "program": "our DFT code", "known_error": "In our tests on 61 crystals, our DFT code and VASP agreed within 0.05 eV on a centre and 1 point on a share nine times in ten, but another choice of orbitals often changes a share by 10 to 60% of itself, and typically moves a centre by 0.1 eV, or by 0.3 for an early metal's d and 0.7 for a metal's p."}, "notes": ["Our DFT code projects the states on free atoms' orbitals, made orthogonal by Löwdin's method, and our own script averages over energy, so counts and shares are approximate.", "A shell's centre is the mean energy of the middle 80% of its filled states, over all its element's atoms, and its marks are the means around their 10% and 90% points. Its count includes its share of the bonds, so a formally empty shell has one too.", "Energies are from the Fermi level, and states are counted down to −12 eV, or −17 for Nb 4d. A shell may have gaps between its marks, so its centre is a mean and needn't be a level. Weight in a distant band can pull a mark far out, and the centre too.", "Densities of states are of both spins, and are converged to about 5%, except beside narrow peaks and in dips. Those at the Fermi level are averaged over about 0.1 eV, so beside a steep edge they take in its tail.", "The rest of the states lies in shells that aren't named, such as most elements' outer s, or in no orbital, as between the atoms. Most metals' empty p shells aren't projected on, so their neighbours' counts and shares take in part of that weight.", "These states are calculated without spin–orbit coupling, which would split Ir 5d."], "structure": {"cell": {"a": 5.306, "b": 9.175, "c": 4.287}, "sites": [["Nb", "4c", 0, 0.1677, 0.25], ["Ni", "8g", 0.2491, 0.4222, 0.25], ["Ir", "4c", 0, 0.661, 0.25]], "relaxed_in": "r²SCAN", "starting_structure": "a calculated one from the Open Quantum Materials Database"}, "values": {"filled_shells": {"Nb 4d": {"electrons_per_atom": 4.3, "centre_eV": -3.53, "lower_mark_eV": -5.8, "upper_mark_eV": -1.2}, "Ni 3d": {"electrons_per_atom": 8.8, "centre_eV": -2.21, "lower_mark_eV": -4.2, "upper_mark_eV": -0.9}, "Ir 5d": {"electrons_per_atom": 8.0, "centre_eV": -3.62, "lower_mark_eV": -5.6, "upper_mark_eV": -1.1}}, "states_at_the_fermi_level_per_eV_per_atom": 0.37, "mean_states_per_eV_per_atom_in_ranges_from_the_fermi_level": {"−1.5 to 0 eV": 1.13, "−0.3 to 0 eV": 0.51, "0 to 0.3 eV": 0.52, "0 to 1.5 eV": 0.73}, "shares_at_the_fermi_level_percent": {"Ni 3d": 50, "Nb 4d": 23, "Ir 5d": 14, "the rest": 13}, "states_at_the_fermi_level_per_eV_per_atom_of_its_element": {"Nb 4d": 0.34, "Ni 3d": 0.37, "Ir 5d": 0.21}}, "ground_state": {"method": "r²SCAN", "program": "our DFT code", "energy_above_hull_meV_per_atom": 0, "magnetic_order": "none"}, "notes_on_the_results": {"notes": ["Within 1.5 eV of the Fermi level the density of states, per eV and atom and averaged over about 0.1 eV, is highest (2.19) at −1.30 eV. It stays above half of that from −2.83 to −1.02 eV, which reaches beyond those 1.5 eV. Within 1.5 eV of the Fermi level it is lowest (0.33) at −0.05 eV."]}, "run_times": {"this_property": ["Our DFT code, r²SCAN single point with density of states (8 atoms, 8×8×8 k-mesh, 2,940-point k-mesh for the density of states): 23 s on 16 vCPUs (AMD EPYC)."]}}